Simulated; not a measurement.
{"formula": "Y2Pd2In3", "space_group": "C2/m", "property": "optical response and colour of a metal", "method": {"name": "r²SCAN", "program": "dft", "known_error": "In our tests on 21 metals, its reflectance near 633 nm missed the measured one by 4 percentage points in the median, but by 19 to 28 in copper, TiN and AuAl₂, and in an earlier test by 38 in VN."}, "notes": ["The spectrum is that of independent particles, without local fields or spin–orbit coupling. The free electrons' damping isn't calculated, but taken as 0.1 eV. The transitions between bands are smeared by 0.1 eV, and their lifetimes, which would smooth peaks and dips, are left out.", "A reflectance is a flat surface's at normal incidence, and the colour is that of its mirror reflection in daylight. They and ε are means over polarisations. The film is free-standing and has that mean ε, and the sunlight is AM1.5G. The sphere is far smaller than the wavelength, and a value for a range is a mean over photon energy.", "The lowest plasmon is taken as the first energy at which ε₁ rises through zero with an ε₂ under 2, or under 5 if that zero is sharp. The strongest peak of energy loss can lie far higher. Over 8 eV ε₁ often grazes zero, so the plasmon can be many eV wide, and another zero could have counted. Its energy hasn't been tested against measurement."], "values": {"unscreened_plasma_energy_of_free_electrons_eV": 3.99, "least_unscreened_plasma_energy_over_polarisations_eV": 3.72, "polarisation_of_plasmon_and_onset": "in the direction in which the crystal conducts best", "lowest_plasmon_eV": 12.21, "interband_onset_eV": null, "reflectance_percent": {"450 nm": 47, "550 nm": 53, "633 nm": 53, "650 nm": 54}, "permittivity_at_633_nm": {"ε1": -3.9, "ε2": 15}, "interband_ε2": {"0.5 eV": 82, "0.75 eV": 52, "1 eV": 33, "1.25 eV": 27, "1.5 eV": 20, "2 eV": 15, "3 eV": 10, "5 eV": 7.2}, "plasmonic_quality_−ε1/ε2_at_633_nm": 0.25, "colour_CIELAB": {"L*": 78, "a*": -2, "b*": 5, "C*": 6}, "sunlight_absorbed_by_an_opaque_piece_percent": 39, "daylight_through_a_10_nm_film_percent": 30, "width_of_hyperbolic_range_eV": 0.0, "absorption_of_a_small_sphere_in_water_um2_per_um3": {"400 to 700 nm": 20, "700 to 1350 nm": 5.9}, "mean_interband_ε2_from_800_to_2500_nm": 40}, "structure": {"cell": {"a": 10.291, "b": 4.442, "c": 7.362, "beta": 112.85}, "sites": [["Y", "4i", 0.3529, 0, 0.2083], ["Pd", "4i", 0.3565, 0, 0.7914], ["In", "2a", 0, 0, 0], ["In", "4i", 0.1251, 0, 0.4454]], "relaxed_in": "r²SCAN", "starting_structure": "a calculated one from the Alexandria database"}, "ground_state": {"method": "r²SCAN", "program": "dft", "energy_above_hull_meV_per_atom": 69, "magnetic_order": "none"}, "notes_on_the_results": {"notes": ["The free electrons' plasma energy is 3.99 eV (4.2 at 25° from a, 4.0 along b and 3.7 at 48° from c). The plasmon is given for light polarised in the direction in which the crystal conducts best. That polarisation's ε₁ first rises through zero at 2.01 eV, but with an ε₂ of 9.7 that is too damped to count as a plasmon. The lowest zero that is sharp, or has little loss, is the plasmon at 12.21 eV.", "For light polarised in the direction in which the crystal conducts best, the ε₂ of the transitions between bands is already over 1 at 0.3 eV, the lowest energy that is looked at, so no onset is given. A clear window, in which it stays under 1 just above the plasmon, is looked for only where the plasmon lies under 5 eV.", "At 633 nm, by axis, ε is −8.0 + 22i at 41° from a, −4.0 + 14i along b and 0.36 + 10i at 19° from c. Depending on the polarisation, the reflectance runs from 41 to 63%, a contrast of 21 points by the unrounded values.", "The absorption of a small sphere of it in water has no strong, clear peak between 0.5 and 5 eV, but rises to 68 μm² per μm³ by 5 eV. The sphere's plasmon needs ε₁ near −3.5 and a small ε₂.", "From 1.94 eV to 3.61 eV, ε₁ is negative for one polarisation and positive for another. But to count as hyperbolic it has to be larger in size than ε₂ in both, and no such range is 0.05 eV wide. Within that stretch it comes nearest at 3.12 eV, where ε is −3.7 + 9.8i at 36° from a and 2.7 + 9.9i along b."]}, "run_times": {"this_property": ["r²SCAN single point with independent-particle optics (7 atoms, 400 k-points, 200-point k-mesh for the optics, 115 bands, k·p interpolation between the k-points): 99 s on 4 vCPUs (AMD EPYC)."]}}